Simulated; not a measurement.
{"material": "amorphous Hf₂La₂O₇ on 4H-SiC", "family": "amorphous insulators on GaN and silicon carbide", "design": {"channel": "4H-SiC", "host": "Hf", "guest": "La", "share": 0.5, "nitrogen": 0}, "what": "one cell of amorphous Hf₂La₂O₇", "formula": "Hf18La18O63", "method": "Quenched from the melt with the learned potential PET-MAD, which also gave the vibrations, and relaxed with its cell in r²SCAN (our DFT code). The gap with vibrations is from one snapshot, so its difference from the gap at rest is noisy. A gap is at Γ. It passes over one filled level for every 20 anions, and up to as many empty ones that are spread over fewer than ten atoms. The optical permittivity is from r²SCAN in VASP.", "check_against_measurements": {"summary": "Barriers for holes were compared with 18 photoemission values from three groups, mostly of simple oxides on GaN. A change of insulator within one group's values was 0.63 eV off, against 1.03 eV for predicting no change, but among the metal oxides alone it was hardly better than predicting no change. Barriers for electrons failed the same check (1.6 eV off, no better than no change), and oxynitrides, the interface's own dipole and the other properties are unchecked.", "properties": {"barrier for holes": {"bar": "missed, with an error in a change of 0.63 eV, where 0.5 was allowed and predicting no change gives 1.03", "least_change_taken_as_resolved": "0.65 eV"}}, "failed": {"barrier for electrons": "an error in a change of 1.63 eV, against a bar of 0.50 and 1.60 for predicting no change"}}, "known_limit": "Against 12 measured cases on GaN and SiC, ten of this method's conduction edges were within about 0.8 eV, as often high as low. MgO's was about 3 eV too low, and that of an oxide of Al and Ti 1.5 eV too high. So a change in the barrier for electrons between insulators was no better than predicting none.", "caveats": ["By our own rule, a cell is partly crystallised if its cations' strongest Bragg peak is over half a perfect crystal's. Glassy ones have 0.15 to 0.4 of it, and some lie between.", "The hybrid's gaps of these glasses can miss those of real films by about 2 eV either way. Silica's is 9.9 eV against a measured 8.9 (Afanas'ev and Stesmans, 2000), and MgO's barriers on GaN are 2.3 eV for holes and 0.1 for electrons, against a measured 1.2 and 2.8 (Supardan and colleagues, 2019)."], "quench_ps": 13.8, "partly_crystallised": true, "density_g_cm3": 7.406, "optical_permittivity_zz": 4.053, "gap_ev": {"r2scan": 4.274, "hse06": 5.352, "dielectric_dependent_pbe0": 6.068, "dielectric_dependent_pbe0_with_vibrations": 5.652}, "cations": {"Hf": {"anions_around": 5.889, "median_bond_angstrom": 2.08}, "La": {"anions_around": 7.222, "median_bond_angstrom": 2.493}}, "largest_force_left_ev_angstrom": 0.038, "structure_from_learned_potential": {"lattice_angstrom": [[11.485, 0.0, 0.0], [0.0, 11.485, 0.0], [0.0, 0.0, 11.485]], "sites_fractional": [["O", 0.1312, 0.0699, 0.9553], ["Hf", 0.7515, 0.5244, 0.1637], ["Hf", 0.7255, 0.6929, 0.603], ["Hf", 0.7766, 0.7774, 0.1811], ["O", 0.219, 0.2762, 0.4712], ["O", 0.5193, 0.2303, 0.9605], ["O", 0.3438, 0.8293, 0.7368], ["Hf", 0.5681, 0.253, 0.2636], ["Hf", 0.718, 0.6117, 0.8806], ["La", 0.1805, 0.8449, 0.4693], ["O", 0.8712, 0.16, 0.0456], ["O", 0.0933, 0.8671, 0.6714], ["Hf", 0.0947, 0.0852, 0.1287], ["La", 0.5701, 0.4392, 0.5757], ["O", 0.0351, 0.3752, 0.8134], ["O", 0.0922, 0.6656, 0.1207], ["O", 0.777, 0.9211, 0.2861], ["O", 0.3464, 0.6987, 0.5157], ["La", 0.2389, 0.321, 0.2598], ["O", 0.6219, 0.4044, 0.1752], ["La", 0.5034, 0.6829, 0.36], ["Hf", 0.0856, 0.7985, 0.0124], ["O", 0.8643, 0.8109, 0.6003], ["O", 0.2496, 0.8346, 0.9682], ["O", 0.4183, 0.9584, 0.1079], ["La", 0.7075, 0.1613, 0.6853], ["O", 0.8674, 0.6528, 0.2535], ["La", 0.9448, 0.5294, 0.4131], ["O", 0.758, 0.2118, 0.2669], ["Hf", 0.879, 0.4146, 0.6996], ["O", 0.4912, 0.1012, 0.3325], ["O", 0.1336, 0.6291, 0.3807], ["La", 0.2244, 0.9877, 0.7886], ["O", 0.66, 0.6004, 0.4715], ["O", 0.0315, 0.3527, 0.3259], ["O", 0.2679, 0.8151, 0.2769], ["O", 0.543, 0.8623, 0.9503], ["Hf", 0.2641, 0.557, 0.4942], ["O", 0.7235, 0.779, 0.7963], ["O", 0.8192, 0.0701, 0.5411], ["O", 0.9568, 0.8246, 0.897], ["O", 0.3559, 0.4655, 0.6129], ["La", 0.6469, 0.9747, 0.4375], ["O", 0.871, 0.4172, 0.0749], ["O", 0.8226, 0.4321, 0.2928], ["O", 0.6406, 0.586, 0.7181], ["Hf", 0.8003, 0.0615, 0.1768], ["O", 0.8657, 0.5439, 0.8327], ["O", 0.0362, 0.981, 0.4672], ["Hf", 0.9474, 0.9683, 0.6176], ["O", 0.1277, 0.6423, 0.8825], ["O", 0.3964, 0.6659, 0.1554], ["La", 0.1778, 0.3502, 0.6706], ["O", 0.0361, 0.9201, 0.1239], ["O", 0.3282, 0.387, 0.8702], ["O", 0.5327, 0.3096, 0.4222], ["O", 0.2337, 0.4844, 0.1254], ["O", 0.6336, 0.1132, 0.1215], ["O", 0.3096, 0.9938, 0.4497], ["Hf", 0.9168, 0.2993, 0.2075], ["O", 0.7802, 0.919, 0.0618], ["O", 0.643, 0.6722, 0.2073], ["O", 0.7471, 0.3491, 0.6081], ["O", 0.4127, 0.0568, 0.86], ["O", 0.815, 0.2851, 0.8161], ["La", 0.438, 0.4671, 0.0514], ["La", 0.7095, 0.289, 0.988], ["La", 0.3085, 0.6343, 0.7711], ["La", 0.528, 0.8927, 0.7353], ["O", 0.8713, 0.0182, 0.7796], ["Hf", 0.4063, 0.7881, 0.0288], ["La", 0.3974, 0.169, 0.5192], ["O", 0.4197, 0.2997, 0.1835], ["Hf", 0.2313, 0.6391, 0.2281], ["O", 0.3342, 0.5243, 0.3359], ["Hf", 0.5301, 0.0404, 0.9935], ["O", 0.9921, 0.366, 0.5752], ["Hf", 0.4115, 0.2412, 0.8228], ["O", 0.7883, 0.6734, 0.0325], ["O", 0.5218, 0.274, 0.6984], ["Hf", 0.3701, 0.9733, 0.2809], ["O", 0.509, 0.8708, 0.3257], ["O", 0.5509, 0.0496, 0.6032], ["O", 0.6623, 0.0354, 0.8677], ["O", 0.6425, 0.489, 0.9731], ["O", 0.0482, 0.122, 0.6698], ["O", 0.9628, 0.123, 0.2512], ["La", 0.0221, 0.1846, 0.4626], ["O", 0.1445, 0.5769, 0.6278], ["O", 0.6099, 0.8153, 0.5591], ["O", 0.2895, 0.1788, 0.7087], ["La", 0.9875, 0.1784, 0.8638], ["La", 0.9989, 0.6918, 0.7287], ["Hf", 0.7955, 0.9073, 0.8891], ["O", 0.0763, 0.2718, 0.1065], ["O", 0.4293, 0.6456, 0.9259], ["O", 0.2335, 0.0957, 0.2273], ["O", 0.8702, 0.5732, 0.6042], ["La", 0.0681, 0.4813, 0.996]]}, "structure_after_r2scan": {"lattice_angstrom": [[11.866, 0.313, -0.117], [0.313, 10.954, -0.139], [-0.117, -0.139, 11.605]], "sites_fractional": [["O", 0.099, 0.0119, 0.9646], ["Hf", 0.7499, 0.5119, 0.1569], ["Hf", 0.7427, 0.6944, 0.6219], ["Hf", 0.7809, 0.7774, 0.1639], ["O", 0.241, 0.3369, 0.4646], ["O", 0.4955, 0.2388, 0.9792], ["O", 0.3352, 0.8491, 0.7012], ["Hf", 0.5695, 0.2547, 0.2822], ["Hf", 0.6297, 0.6487, 0.8801], ["La", 0.2103, 0.8511, 0.495], ["O", 0.8423, 0.194, 0.0598], ["O", 0.101, 0.8578, 0.6786], ["Hf", 0.0932, 0.0576, 0.1372], ["La", 0.5781, 0.4481, 0.6066], ["O", 0.0117, 0.4107, 0.7908], ["O", 0.1246, 0.6625, 0.1018], ["O", 0.7698, 0.917, 0.277], ["O", 0.3573, 0.6781, 0.5233], ["La", 0.244, 0.3057, 0.2591], ["O", 0.6281, 0.3898, 0.1779], ["La", 0.5135, 0.6659, 0.3711], ["Hf", 0.1008, 0.8041, 0.9949], ["O", 0.8797, 0.8069, 0.6211], ["O", 0.2666, 0.8345, 0.9557], ["O", 0.4346, 0.952, 0.1145], ["La", 0.707, 0.1437, 0.703], ["O", 0.8753, 0.6408, 0.2229], ["La", 0.9604, 0.5318, 0.394], ["O", 0.7291, 0.1624, 0.3281], ["Hf", 0.8614, 0.4125, 0.6856], ["O", 0.4856, 0.1054, 0.3386], ["O", 0.1468, 0.6215, 0.3815], ["La", 0.227, 0.9974, 0.7949], ["O", 0.6632, 0.5903, 0.4969], ["O", 0.0532, 0.378, 0.2856], ["O", 0.2764, 0.816, 0.2967], ["O", 0.538, 0.8482, 0.9343], ["Hf", 0.2782, 0.5236, 0.4885], ["O", 0.7102, 0.7876, 0.7812], ["O", 0.8157, 0.0544, 0.5571], ["O", 0.9576, 0.7971, 0.8982], ["O", 0.3766, 0.4494, 0.625], ["La", 0.6481, 0.9787, 0.4304], ["O", 0.8808, 0.437, 0.0583], ["O", 0.8323, 0.4051, 0.2808], ["O", 0.5363, 0.6543, 0.7244], ["Hf", 0.7882, 0.0729, 0.1802], ["O", 0.7376, 0.5451, 0.7487], ["O", 0.034, 0.0089, 0.4912], ["Hf", 0.9614, 0.9689, 0.6366], ["O", 0.1526, 0.6471, 0.8721], ["O", 0.3954, 0.6674, 0.1542], ["La", 0.1472, 0.3295, 0.653], ["O", 0.06, 0.8885, 0.1469], ["O", 0.3055, 0.394, 0.887], ["O", 0.5333, 0.3284, 0.4352], ["O", 0.2502, 0.4695, 0.1333], ["O", 0.6299, 0.1195, 0.1245], ["O", 0.3135, 0.0111, 0.4503], ["Hf", 0.9437, 0.313, 0.1686], ["O", 0.8194, 0.9339, 0.0646], ["O", 0.6552, 0.6691, 0.2047], ["O", 0.7531, 0.3164, 0.5924], ["O", 0.4099, 0.0654, 0.8651], ["O", 0.8142, 0.2886, 0.8134], ["La", 0.4414, 0.4585, 0.0736], ["La", 0.6858, 0.2942, 0.9672], ["La", 0.3373, 0.632, 0.75], ["La", 0.5215, 0.8901, 0.7147], ["O", 0.8706, 0.0148, 0.7947], ["Hf", 0.411, 0.7865, 0.0284], ["La", 0.4027, 0.1896, 0.5195], ["O", 0.4248, 0.2987, 0.1998], ["Hf", 0.2395, 0.6432, 0.2345], ["O", 0.3523, 0.5273, 0.3316], ["Hf", 0.5274, 0.043, 0.9956], ["O", 0.9754, 0.3471, 0.5528], ["Hf", 0.4071, 0.2555, 0.8276], ["O", 0.7462, 0.7291, 0.9943], ["O", 0.5507, 0.2982, 0.7606], ["Hf", 0.3744, 0.9694, 0.2887], ["O", 0.5084, 0.8619, 0.3375], ["O", 0.5497, 0.0677, 0.6017], ["O", 0.6627, 0.0367, 0.8881], ["O", 0.6538, 0.5049, 0.9898], ["O", 0.0608, 0.1203, 0.7179], ["O", 0.9561, 0.1293, 0.238], ["La", 0.9049, 0.1862, 0.4435], ["O", 0.1604, 0.5567, 0.6175], ["O", 0.6343, 0.8236, 0.5567], ["O", 0.3013, 0.1888, 0.7015], ["La", 0.9742, 0.1843, 0.8853], ["La", 0.0199, 0.6716, 0.7217], ["Hf", 0.8013, 0.8876, 0.8961], ["O", 0.0799, 0.2492, 0.0709], ["O", 0.4584, 0.6304, 0.9324], ["O", 0.2366, 0.0827, 0.2167], ["O", 0.8858, 0.5698, 0.5908], ["La", 0.1238, 0.4797, 0.98]]}, "run_times": ["r²SCAN and HSE06 on the channel's crystal in our DFT code (8 atoms): 8 s on 16 vCPUs (Intel Xeon).", "melt, quench and vibrations of the glass with PET-MAD, 6 runs (99 atoms): 818 to 2,254 s each on 4 vCPUs (AMD EPYC, Intel Xeon).", "r²SCAN relaxation of the glass in our DFT code, 6 runs (99 atoms): 129 to 934 s each on 16 vCPUs (AMD EPYC, Intel Xeon).", "levels of the glass in our DFT code, once with HSE06 and twice with dielectric-dependent PBE0, 6 runs (99 atoms): 466 to 1,230 s each on 16 vCPUs (AMD EPYC, Intel Xeon).", "melt and quench of the insulator on the channel with PET-MAD, 10 runs (268 atoms): 567 to 1,858 s each on 16 vCPUs (AMD EPYC, Intel Xeon).", "r²SCAN relaxation of the stack in our DFT code, 10 runs (364 atoms): 276 to 1,226 s each on 16 vCPUs (AMD EPYC, Intel Xeon)."]}